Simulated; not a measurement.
{"title": "On MgCl₂(10-14), one Mg atom takes 1 dmae in exchange for the surface's halide", "sort": "ligand exchange", "process": "A model of a step in thermal atomic layer etching. Materials and reagents are varied systematically, so this pair needn't be a known or workable etch.", "surface": "MgCl₂(10-14). The reacting atom is one of the top Mg atoms, chosen for its low coordination. It starts with 5 Cl as neighbours, of which no Cl is terminal.", "notation": "Each energy is that of its equation's right side less the left, so it's negative where energy is released. What isn't in square brackets is a gas. dmae is 2-dimethylaminoethoxide.", "series": [{"series": "On chlorides, heavier halides and chlorinated surfaces, a metal atom takes 1 dmae in exchange for the surface's halide", "what_changes": "the surface", "here": "MgCl₂(10-14)"}, {"series": "On the (10-14) face of a dichloride of the CdCl₂ type, a metal atom takes 1 dmae in exchange for the surface's halide", "what_changes": "the compound", "here": "MgCl₂"}, {"series": "On MgCl₂(10-14), one Mg atom takes 1 of an anionic ligand in exchange for the surface's halide", "what_changes": "the ligand", "here": "dmae"}, {"series": "On MgCl₂(10-14), one Mg atom takes one dmae after another", "what_changes": "their number", "here": 1}], "method": {"slab": "The slab was cut from the crystal, at r²SCAN+rVV10's lattice, as a stoichiometric and nonpolar one whose ending the learned potential PET-MAD chose. Both its sides were relaxed in r²SCAN+rVV10 before its lowest atoms were held. For this record DFT relaxed all but the 18 held atoms of the slab's 72 (Mg₂₄Cl₄₈), in a periodic cell of 13.03 by 13.03 Å at 113° (1.56 nm²) that is 27.5 Å high.", "dft": "Plane-wave PAW DFT in our DFT code, with a cutoff of 570 eV (around which the plane waves fade out), the Γ point alone, Gaussian smearing of 0.02 eV and a dipole correction. Each gas is one molecule in a box, at the same cutoff. Structures were converged on r²SCAN+rVV10's own forces, to 0.03 eV/Å unless a doubt says otherwise, by our optimiser, in which a learned potential only chooses the next point. Each energy is then a single point with a search for lower electronic states, magnetic ones included. The values in HSE06-D3(BJ), rev-vdW-DF2, RPBE and ωB97M-V are such single points on r²SCAN+rVV10's structures, and not those methods' own minima or saddles. RPBE has no dispersion term, so can put a state that dispersion binds, as it does a large adsorbed molecule, far too high.", "search": "Each changed surface was searched with the potential PET-MAD-S 1.6, learned from r²SCAN without spin, with D3(BJ) added, in 144 to 480 relaxations from random starts, short hot dynamics, ligands placed anew and hops of anions. Only forms in which every ligand is whole and bonded to the reacting atom, and no other metal atom has moved by over 1.6 Å, were counted. Those counts include a deeper search, from new starts and with more moves of anions, for the surface without its Mg atom and 2 Cl. The vacancy was also searched without the limit on moves, which gained 0.1 eV at most. Molecules' shapes and spins were searched with the learned potential OrbMol-v2. DFT relaxed the lowest one or few of each, and its own lowest is given. A lower form may exist.", "crystal": "The bulk crystal is MgCl₂ in the space group R-3m, relaxed in r²SCAN+rVV10, with a 7×7×7 mesh of k-points."}, "known_errors": ["This sort missed our check against the temperatures at which chlorosilanes and TiCl₄ begin to etch fluoride powders, which tests only an order. Over 17 cases, the energy of an atom's whole removal from one flat face in r²SCAN+rVV10 put 28 of 38 like pairs (74%) in the measured order, where the mark was 75% and chance gives 50%. Those cases rest on seven slabs, and no other ligand or sort of surface was tested.", "A search with twice the effort and another seed led DFT to a form of one of the changed surfaces over 0.1 eV lower in 11 of 46 repeated cases (by up to 1.33 eV). Those repeats were made without any deeper search. On halides, slabs with 1.5 to 2.1 times the atoms changed 12 cases' energies by 0.076 eV on average (2.1% of their mean size), and by at most 0.22. VASP, on the same structures and where it found the same total moments, changed 26 cases' energies by 0.035 eV on average (1.3% of their mean size), and by at most 0.18. A finer k-mesh changed 24 cases' energies by 0.007 eV on average (0.2% of their mean size), and by at most 0.08.", "With two or more ligands on the atom, one search alone can miss a far lower form. ", "Molecules and crystals passed our check of the changes between like cases, against measured or tabulated enthalpies, which include the vibrations that these energies lack. r²SCAN+rVV10's mean errors, with their shares of the enthalpies' mean size, were 0.17 eV (5%) for 19 sublimations of halides, 0.10 eV (9%) for 13 gaseous dimers and adducts, 0.31 eV (33%) for 9 gas reactions that each exchange two to four F for Cl (half of it from InF₃ alone) and 0.33 eV (35%) for 4 reactions that form gaseous acetylacetonates. In the first two groups its values mostly lie above the enthalpies. On r²SCAN+rVV10's structures the four shares were 4, 8, 50 and 52% in HSE06-D3(BJ); 11, 10, 39 and 46% in rev-vdW-DF2; 43, 42, 41 and 53% in RPBE; 4, 5, 35 and 24% in ωB97M-V.", "Energies are electronic ones, extrapolated to no smearing, with no zero-point, thermal or entropy terms and no spin–orbit coupling. They hold for this slab and coverage, and the slab's size wasn't varied for this case.", "These are differences between minima. No barrier was calculated, nor any decomposition of the ligands, and each gas is the one written molecule, though some would condense or form larger ones."], "values": [{"quantity": "energy to take up the last ligand from its acid", "definition": "[the starting surface] + Hdmae → [the surface with 1 dmae on its Mg atom and 1 Cl fewer] + HCl", "eV": {"r²SCAN+rVV10": -0.7, "HSE06-D3(BJ)": -0.61, "rev-vdW-DF2": -0.67, "RPBE": 0.0, "ωB97M-V": -0.78}, "agreement": "The 4 methods with dispersion agree on the sign, and span 0.17 eV, or 24% of r²SCAN+rVV10's value."}, {"quantity": "energy for the atom to leave with its ligands", "definition": "[the surface with 1 dmae on its Mg atom and 1 Cl fewer] → [the surface without its Mg atom and 2 Cl] + MgCl(dmae)", "eV": {"r²SCAN+rVV10": 4.05, "HSE06-D3(BJ)": 4.1, "rev-vdW-DF2": 3.72, "RPBE": 2.15, "ωB97M-V": 4.16}, "agreement": "The 4 methods with dispersion agree on the sign, and span 0.44 eV, or 11% of r²SCAN+rVV10's value. RPBE, without dispersion, has the same sign as r²SCAN+rVV10."}, {"quantity": "energy for the atom to leave as its plain halide", "definition": "[the starting surface] → [the surface without its Mg atom and 2 Cl] + MgCl₂", "eV": {"r²SCAN+rVV10": 3.39, "HSE06-D3(BJ)": 3.48, "rev-vdW-DF2": 3.07, "RPBE": 1.98, "ωB97M-V": 3.39}, "agreement": "The 4 methods with dispersion agree on the sign, and span 0.41 eV, or 12% of r²SCAN+rVV10's value. RPBE, without dispersion, has the same sign as r²SCAN+rVV10."}, {"quantity": "energy of the whole removal from this site", "definition": "[the starting surface] + Hdmae → [the surface without its Mg atom and 2 Cl] + MgCl(dmae) + HCl", "eV": {"r²SCAN+rVV10": 3.35, "HSE06-D3(BJ)": 3.49, "rev-vdW-DF2": 3.05, "RPBE": 2.15, "ωB97M-V": 3.38}, "agreement": "The 4 methods with dispersion agree on the sign, and span 0.44 eV, or 13% of r²SCAN+rVV10's value. RPBE, without dispersion, has the same sign as r²SCAN+rVV10."}, {"quantity": "energy of the whole removal from the bulk crystal", "definition": "[one Mg atom's share of the bulk crystal] + Hdmae → MgCl(dmae) + HCl", "eV": {"r²SCAN+rVV10": 2.68, "HSE06-D3(BJ)": 2.79, "rev-vdW-DF2": 2.4, "RPBE": 1.7, "ωB97M-V": 2.69}, "agreement": "The 4 methods with dispersion agree on the sign, and span 0.39 eV, or 15% of r²SCAN+rVV10's value. RPBE, without dispersion, has the same sign as r²SCAN+rVV10."}], "states": {"about": "All of these are r²SCAN+rVV10's, unless a key names another method. An atom's number is its place in the cell, and a bonded neighbour is any atom within about 1.3 times the sum of the covalent radii. A slab's gap and edges are those of the whole thin slab at its k-points, surface states and underside included, so they aren't the material's own. Where a molecule has no bound empty level, its LUMO is a state of its box. The dipole is the whole cell's, and is positive where its positive end is on top. Numbers differ from state to state. Positions are those of the reacting atom, its ligands and their bonded neighbours, or of the atoms around a vacancy, with the vacuum along +z.", "each": [{"state": "the starting surface", "formula": "Mg₂₄Cl₄₈", "bonded_neighbours_Å": {"Mg24": "Cl66 2.39, Cl61 2.39, Cl48 2.44, Cl58 2.56, Cl59 2.56"}, "bonds_that_tie_it_to_the_surface_Å": {"Mg24": [2.39, 2.39, 2.44, 2.56, 2.56]}, "bader_charges_e": {"Mg24": 1.74}, "gap_eV": {"r²SCAN+rVV10": 6.11, "HSE06-D3(BJ)": 6.69}, "band_edges_from_the_vacuum_eV": {"r²SCAN+rVV10": {"highest_filled": -7.84, "lowest_empty": -1.73}, "HSE06-D3(BJ)": {"highest_filled": -8.43, "lowest_empty": -1.74}}, "dipole_e_Å": 0.01, "positions_Å": "Mg24 9.83 1.74 13.87; Cl48 9.98 1.96 11.45; Cl58 9.31 4.24 13.98; Cl59 12.34 2.24 13.98; Cl61 10.53 -0.49 14.39; Cl66 7.51 1.51 14.39"}, {"state": "the surface with 1 dmae on its Mg atom and 1 Cl fewer", "formula": "Mg₂₄C₄H₁₀NOCl₄₇", "other_starts_relaxed_by_dft_lie_higher_by_eV": [0.1, 0.1, 0.33], "bonded_neighbours_Å": {"Mg24": "O72 2.18, N75 2.26, Cl60 2.43, Cl65 2.49, Cl48 2.58, Cl58 2.68"}, "bonds_that_tie_it_to_the_surface_Å": {"Mg24": [2.43, 2.49, 2.58, 2.68]}, "ligands'_bonds_to_metal_atoms_Å": ["dmae: O72–Mg15 2.13, O72–Mg20 2.05, O72–Mg24 2.18, N75–Mg24 2.26"], "rise_from_its_starting_place_Å": 0.28, "bader_charges_e": {"Mg24": 1.74, "O72": -1.42, "N75": -1.12, "sum over the ligands": -0.88}, "gap_eV": {"r²SCAN+rVV10": 5.83, "HSE06-D3(BJ)": 6.52}, "band_edges_from_the_vacuum_eV": {"r²SCAN+rVV10": {"highest_filled": -6.96, "lowest_empty": -1.13}, "HSE06-D3(BJ)": {"highest_filled": -7.65, "lowest_empty": -1.13}}, "dipole_e_Å": 0.56, "positions_Å": "Mg15 12.79 -0.15 13.70; Mg20 12.39 2.33 11.56; Mg24 10.18 1.91 14.15; Cl48 9.93 1.97 11.59; Cl58 9.40 4.46 13.88; Cl60 10.54 -0.48 14.33; Cl65 7.77 1.77 14.76; O72 12.28 1.92 13.56; C73 12.93 2.78 14.51; C74 12.57 2.32 15.91; N75 11.11 2.45 16.14; C76 10.67 1.51 17.19; C77 10.83 3.82 16.63; H78 14.01 2.75 14.38; H79 12.61 3.81 14.34; H80 13.13 2.88 16.66; H81 12.84 1.26 16.03; H82 11.19 1.70 18.13; H83 10.85 0.48 16.86; H84 9.60 1.63 17.34; H85 9.76 3.96 16.72; H86 11.30 3.96 17.61; H87 11.22 4.56 15.94"}, {"state": "Hdmae", "formula": "C₄H₁₁NO", "bonded_neighbours_Å": {"H1": "O2 0.97"}, "bader_charges_e": {"H1": 0.57, "O2": -1.14, "N5": -1.05}}, {"state": "HCl", "formula": "HCl", "bonded_neighbours_Å": {"H1": "Cl2 1.28"}, "bader_charges_e": {"H1": 0.29, "Cl2": -0.29}}, {"state": "the surface without its Mg atom and 2 Cl", "formula": "Mg₂₃Cl₄₆", "bonded_neighbours_Å": {"Cl46": "Mg20 2.39, Mg17 2.39", "Cl63": "Mg23 2.30, Mg17 2.50", "Cl57": "Mg15 2.29, Mg20 2.50", "Mg17": "Cl46 2.39, Cl63 2.50, Cl49 2.51, Cl56 2.58, Cl44 2.59, Cl32 2.61", "Mg23": "Cl63 2.30, Cl62 2.34, Cl56 2.39, Cl54 2.40", "Mg15": "Cl57 2.29, Cl59 2.34, Cl47 2.39, Cl58 2.40", "Cl56": "Mg23 2.39, Mg14 2.50, Mg17 2.58", "Mg14": "Cl44 2.46, Cl31 2.47, Cl40 2.47, Cl56 2.50, Cl41 2.53, Cl54 2.54"}, "gap_eV": {"r²SCAN+rVV10": 5.61, "HSE06-D3(BJ)": 6.21}, "dipole_e_Å": 0.23, "positions_Å": "Mg14 6.40 6.47 11.41; Mg15 13.34 -0.01 13.90; Mg17 9.42 4.27 11.63; Mg23 6.79 4.21 13.86; Cl46 9.98 1.95 11.47; Cl56 6.86 4.01 11.48; Cl57 12.39 2.07 14.11; Cl63 9.07 4.16 14.10"}, {"state": "MgCl(dmae)", "formula": "MgC₄H₁₀NOCl", "bonded_neighbours_Å": {"Mg1": "O3 1.85, N6 2.14, Cl2 2.21"}, "bader_charges_e": {"Mg1": 1.72, "Cl2": -0.87, "O3": -1.35, "N6": -1.15}, "homo_lumo_gap_eV": {"r²SCAN+rVV10": 4.93, "HSE06-D3(BJ)": 5.59}, "positions_Å": "Mg1 7.28 9.35 9.21; Cl2 6.16 10.61 7.78; O3 7.80 8.77 10.89; C4 8.78 7.79 10.87; C5 8.80 7.04 9.53; N6 8.72 7.99 8.39; C7 9.98 8.73 8.24; C8 8.39 7.30 7.14; H9 8.63 7.03 11.65; H10 9.78 8.22 11.06; H11 7.91 6.40 9.47; H12 9.69 6.39 9.42; H13 10.81 8.05 8.00; H14 10.22 9.26 9.16; H15 9.88 9.45 7.43; H16 9.18 6.59 6.86; H17 7.46 6.76 7.25; H18 8.28 8.03 6.34"}, {"state": "MgCl₂", "formula": "MgCl₂", "bonded_neighbours_Å": {"Mg1": "Cl3 2.17, Cl2 2.17"}, "bader_charges_e": {"Mg1": 1.7, "Cl3": -0.85}}]}, "run_times": ["r²SCAN+rVV10 relaxation in our DFT code, with the learned potential PET-MAD choosing the steps, 7 runs (69 to 87 atoms): 32 to 130 s each on 16 vCPUs (AMD EPYC, Intel Xeon).", "r²SCAN+rVV10 single point in our DFT code, with a search for lower electronic states, 7 runs (69 to 87 atoms): 41 to 143 s each on 16 vCPUs (AMD EPYC, Intel Xeon).", "search for low forms with the learned potential PET-MAD and D3(BJ), 5 runs (69 to 87 atoms): 631 to 1,214 s each on 16 vCPUs (AMD EPYC, Intel Xeon).", "search for low forms with the learned potential PET-MAD and D3(BJ) (72 atoms): 711 s on 32 vCPUs (AMD EPYC).", "rev-vdW-DF2 single point in our DFT code, with a search for lower electronic states, 4 runs (69 to 87 atoms): 30 to 70 s each on 16 vCPUs (AMD EPYC, Intel Xeon).", "RPBE single point in our DFT code, with a search for lower electronic states, 4 runs (69 to 87 atoms): 20 to 39 s each on 16 vCPUs (AMD EPYC, Intel Xeon).", "HSE06-D3(BJ) single point in our DFT code, with a search for lower electronic states, 3 runs (69 to 72 atoms): 12 to 16 s each on one H200.", "ωB97M-V single point in our DFT code, with a search for lower electronic states, 3 runs (69 to 72 atoms): 26 to 29 s each on one H200.", "HSE06-D3(BJ) single point in our DFT code, with a search for lower electronic states (87 atoms): 15 s on one H100.", "ωB97M-V single point in our DFT code, with a search for lower electronic states (87 atoms): 30 s on one H100.", "search for a molecule's low forms with the learned potential OrbMol-v2, 4 runs (2 to 18 atoms): 8 to 43 s each on 8 vCPUs (AMD EPYC).", "r²SCAN+rVV10 relaxation of a molecule in our DFT code, with the learned potential OrbMol-v2 choosing the steps, 4 runs (2 to 18 atoms): 13 to 74 s each on 16 vCPUs (AMD EPYC, Intel Xeon).", "r²SCAN+rVV10 single point of a molecule in our DFT code, with a search for lower electronic states, 4 runs (2 to 18 atoms): 36 to 73 s each on 8 vCPUs (AMD EPYC).", "rev-vdW-DF2 single point of a molecule in our DFT code, with a search for lower electronic states, 4 runs (2 to 18 atoms): 21 to 63 s each on 8 vCPUs (AMD EPYC).", "RPBE single point of a molecule in our DFT code, with a search for lower electronic states, 4 runs (2 to 18 atoms): 9 to 127 s each on 8 vCPUs (AMD EPYC, Intel Xeon).", "HSE06-D3(BJ) single point of a molecule in our DFT code, with a search for lower electronic states (17 atoms): 17 s on one H200.", "ωB97M-V single point of a molecule in our DFT code, with a search for lower electronic states (17 atoms): 19 s on one H200.", "HSE06-D3(BJ) single point of a molecule in our DFT code, with a search for lower electronic states, 2 runs (2 to 3 atoms): 17 to 25 s each on 8 vCPUs (AMD EPYC).", "ωB97M-V single point of a molecule in our DFT code, with a search for lower electronic states, 2 runs (2 to 3 atoms): 52 to 60 s each on 8 vCPUs (AMD EPYC).", "HSE06-D3(BJ) single point of a molecule in our DFT code, with a search for lower electronic states (18 atoms): 12 s on one H100.", "ωB97M-V single point of a molecule in our DFT code, with a search for lower electronic states (18 atoms): 20 s on one H100.", "r²SCAN+rVV10 single point of the bulk crystal in our DFT code, with a search for lower electronic states (3 atoms): 4 s on 16 vCPUs (AMD EPYC).", "rev-vdW-DF2 single point of the bulk crystal in our DFT code, with a search for lower electronic states (3 atoms): 4 s on 16 vCPUs (AMD EPYC).", "RPBE single point of the bulk crystal in our DFT code, with a search for lower electronic states (3 atoms): 4 s on 16 vCPUs (AMD EPYC).", "HSE06-D3(BJ) single point of the bulk crystal in our DFT code, with a search for lower electronic states (3 atoms): 69 s on 16 vCPUs (AMD EPYC).", "ωB97M-V single point of the bulk crystal in our DFT code, with a search for lower electronic states (3 atoms): 16 s on one H200."]}